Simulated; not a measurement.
{"formula": "MgHfAu6", "space_group": "C2/m", "property": "Mössbauer parameters", "of": {"nucleus": "197Au"}, "method": {"name": "r²SCAN", "program": "dft", "known_error": "Those of linear gold(I) were 11 to 38% too small, and those of square-planar gold(III) up to 1.9 mm/s off, most of all where the measured one is near zero."}, "notes": ["Spin–orbit coupling is left out, which can move the gradients at and beside Hf and Au. In our tests it moved some heavy elements' by next to nothing, and Bi's in Bi₂Se₃ by over half.", "Where the asymmetry is near 1, the signs and Vzz's axis say little."], "values": {"sites": {"Au1": {"isomer_shift_mm_per_s": null, "quadrupole_splitting_mm_per_s": 0.39, "Vzz_1e21_V_per_m2": 3.23, "asymmetry": 0.99}, "Au2": {"isomer_shift_mm_per_s": null, "quadrupole_splitting_mm_per_s": -0.56, "Vzz_1e21_V_per_m2": -5.05, "asymmetry": 0.57, "Vzz_axis": "at 39° to its shortest bond (to Au)"}, "Au3": {"isomer_shift_mm_per_s": null, "quadrupole_splitting_mm_per_s": -0.62, "Vzz_1e21_V_per_m2": -5.47, "asymmetry": 0.64, "Vzz_axis": "at 40° to its shortest bond (to Au)"}}}, "structure": {"cell": {"a": 9.188, "b": 4.159, "c": 8.293, "beta": 116.9}, "sites": [["Mg", "2a", 0, 0, 0], ["Hf", "2c", 0, 0, 0.5], ["Au", "4i", 0.2493, 0, 0.8742], ["Au", "4i", 0.2505, 0, 0.3762], ["Au", "4i", 0.4983, 0, 0.2492]], "relaxed_in": "r²SCAN", "starting_structure": "a calculated one from the Alexandria database"}, "ground_state": {"method": "r²SCAN", "program": "dft", "energy_above_hull_meV_per_atom": 26, "magnetic_order": "none"}, "notes_on_the_results": {"notes": ["The parameters are for atoms at rest. Velocities are for the γ ray of 77.3 keV. The splitting has the sign of eQVzz, for the ground level's tabulated quadrupole moment Q of +547 mb (Stone, IAEA, INDC(NDS)-0833, 2021). A site's number counts its element's sites in the structure's order.", "At Au1 the isomer shift comes out as +1.69 mm/s.", "At Au1 the asymmetry is so near 1 that the quadrupole splitting and Vzz have no sign.", "At Au2 the isomer shift comes out as +2.41 mm/s.", "At Au3 the isomer shift comes out as +1.70 mm/s.", "By Löwdin's projections in the DFT code, Au1's d orbitals hold 9.74 electrons, and dxy + dx²−y² − (dxz + dyz)/2 − dz² is +0.03, with z along the axis of Vzz; Au2's d orbitals hold 9.64 electrons, and dxy + dx²−y² − (dxz + dyz)/2 − dz² is +0.01, with z along the axis of Vzz; Au3's d orbitals hold 9.70 electrons, and dxy + dx²−y² − (dxz + dyz)/2 − dz² is −0.02, with z along the axis of Vzz. These counts move charge from anions to cations, so they compare only between sites with like neighbours, and to about 0.03 electron. A positive imbalance makes Vzz more positive, but uneven p orbitals, which aren't counted, often outweigh it.", "The isomer shift is against a source in Pt, from the density at the nucleus by a straight line that is fitted to the measured shifts of 12 sites. It misses those by nearly a fifth of their range, so the shift isn't given as a value."]}, "run_times": {"this_property": ["r²SCAN single point with electric field gradients (8 atoms, 2,880 k-points): 38 s on 16 vCPUs (Intel Xeon).", "r²SCAN single point with electric field gradients on a coarser k-mesh as a check (8 atoms, 1,500 k-points): 3.5 min on 4 vCPUs (Intel Xeon).", "r²SCAN single point (8 atoms, 576 k-points): 17 s on 16 vCPUs (AMD EPYC).", "Together these used 29 vCPU-minutes."]}}